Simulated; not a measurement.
{"molecule": "VCl3(NHMe)", "what": "How trichloro(methylamido)vanadium ionises, takes up an electron and breaks into ions, in the gas", "formula": "CH4Cl3NV", "ligands": {"NHMe": "methylamido"}, "about": "Each species is calculated as one molecule in vacuum, in its lowest form found. Molecules are chosen to fill series, and some have never been made.", "series": ["The ions of MCl3(NHMe), in the gas", "The ions of VCl3X, in the gas", "The ions of VCl₄₋ₙ(NHMe)ₙ, in the gas", "Ions by the loss of Cl from MCl3(NHMe), in the gas", "Ions by the loss of Cl from VCl3X, in the gas", "Ions by the loss of NHMe from MCl3(NHMe), in the gas", "Ions by the loss of X from VCl3X, in the gas"], "method": {"program": "PySCF 2.15.1, with density fitting. Our own code converges most of its orbitals, by direct minimisation, moves the atoms, and does some of its sums in a faster order.", "structures": "Relaxed in ωB97X-D3(BJ) and def2-TZVP (def2-SVP on C and H past 12 atoms), with core potentials beyond Kr, and with diffuse s and p functions for an anion. Differences of its forces gave the harmonic vibrations. Hirshfeld's charges and spins rest on spherical, spin-restricted Hartree–Fock atoms in their ground configurations, with fractional fillings.", "search": "A neutral's shapes, conformers and spins were searched with the learned potential OrbMol-v2, and then with DFT. Each ion was relaxed in its likely spins, first in def2-SVP, from the neutral's structure, from forms that the potential proposed and, with up to 8 atoms, from stretched and bent ones. It's the lowest form that any start reached, even if its bonds changed. Other isomers weren't searched for, and may lie lower.", "energies": "Differences of single points on those structures, with all electrons and scalar relativity (X2C), in x2c-TZVPPall with diffuse s, p and d functions (on H, x2c-TZVPall with a diffuse s). Each electronic state is the lowest found in ωB97X-D3(BJ), and the other methods start from it. Open shells are unrestricted, and so is a singlet where that was found to lower it. The main method is ωB97M-V, whose VV10 term is added after convergence, and B2GP-PLYP is a double hybrid. Each species has the spin that is lowest in ωB97M-V, unless all three other functionals put another lower. PBE0, and r²SCAN more so, tend to spread a hole or an extra electron too widely, which makes such ions too stable. An anion counts only if it holds its electron, in ωB97M-V and at its own structure, since the energy of one that doesn't depends on the basis.", "CCSD(T)": "On BHandHLYP's determinant of the same state, in x2c-QZVPPall with diffuse s to f functions (on H, x2c-TZVPPall with diffuse s and p). The empty orbitals are cut to the natural ones with fillings over about 10⁻⁴, and MP2 adds the rest. The valence is correlated, with the outer core of groups 1 to 12 and the filled d shell of groups 13 and 14. It isn't extrapolated to a complete basis.", "shared_terms": "Every method's value includes the same spin–orbit shift, from two-component X2C with Boettger's screening, in a split-valence basis, with 30% exact and 70% non-collinear Slater exchange, whose spin part is scaled where a transition metal's spin would otherwise change. In tests that scaling itself lowered a state by up to 0.14 eV (2% of an ionisation energy), and which states had it isn't recorded. The shift can also miss much of a degenerate level's lowering, which matters most in small radicals of heavy metals. Adiabatic values and thresholds are for 0 K, with the same unscaled zero-point energies. Vertical ones have none. An affinity is positive where the anion lies below the neutral.", "neutrals_whose_search_was_refined_in_PBE0-D3(BJ)_in_dft": ["VCl3(NHMe)", "VCl3", "NHMe"]}, "checks_against_measurements": ["On 24 measured vertical ionisation energies of transition metals' compounds (d⁰ and d¹⁰ halides and oxides, metallocenes and two carbonyls), ωB97M-V is off by a mean of 0.22 eV (2.3%), which passes the limit of 5% that was set beforehand, as do its trends. It had no case like this one, so this counts as unchecked.", "On 23 measured adiabatic ionisation energies of transition metals' compounds (small oxides, carbonyls, Cp compounds and three monofluorides), ωB97M-V is off by a mean of 0.22 eV (2.9%), which passes the limit of 5% that was set beforehand, as do its trends. It had no case like this one, so this counts as unchecked.", "On 36 measured adiabatic electron affinities of transition metals' compounds (mostly oxides and carbonyls, with only two halides), ωB97M-V is off by a mean of 0.20 eV (9.8%), which passes the limit of 12% that was set beforehand, as do its trends. It had no case like this one, so this counts as unchecked.", "On 14 measured vertical detachment energies (two thirds of them of metal halides' closed-shell anions), ωB97M-V is off by a mean of 0.13 eV (2.7%), but that is too few to judge. It gave no value for 1 more. Its mean signed error is -2.0%, and its largest is 0.22 eV. Its differences between related molecules are 17% off, and 5 of the 5 that are clearly not zero have the right sign. The other methods' mean errors are PBE0-D3(BJ) 11.1% on 14, r²SCAN-D4 15.0% on 14, B2GP-PLYP-D3(BJ) 5.4% on 14, CCSD(T) 1.2% on 14.", "On 16 measured thresholds of dissociative ionisation (of halomethanes, three hydrides and three carbonyls), ωB97M-V is off by a mean of 0.25 eV (2.1%), which passes the limit of 3% that was set beforehand, as do its trends. It had no case like this one, so this counts as unchecked.", "Vertical affinities and the other thresholds have no check of their own."], "check_of_the_search": "120 of these molecules, of up to 25 atoms, were drawn at random and calculated again from other starts, with twice the search. Of 63 main-group ones, 59 kept their ionisation energies and adiabatic affinity within 0.05 eV (about 0.5% of an ionisation energy), and in 1 a value changed by over 0.2 eV or only one search found the ion. Of 57 with a transition metal, 54 kept their ionisation energies and adiabatic affinity within 0.05 eV (about 0.5% of an ionisation energy), and in none a value changed by over 0.2 eV or only one search found the ion.", "check_in_a_second_code": "Psi4 1.11 repeated ωB97M-V's single points for 56 small molecules drawn at random, from its own first guess and with no search for the electronic state. Of 99 adiabatic ionisation energies and affinities, 88 agree within 0.02 eV (about 0.2% of an ionisation energy, or 1% of an affinity), and 9 differ by over 0.1 eV. In 8 of those Psi4's total energies are the higher, as they would be if it stopped in a higher state. The median difference is 0.3 meV. ", "doubts": ["Some of these results are doubtful; see the notes after them."], "ionisation": {"vertical_ionisation_energy": {"eV": {"ωB97M-V": 9.04, "PBE0-D3(BJ)": 8.79, "r²SCAN-D4": 8.24, "B2GP-PLYP-D3(BJ)": 7.1, "CCSD(T)": 8.37}, "agreement": "They agree on its sign, and span 1.94 eV (21% of ωB97M-V's).", "of_which_eV": {"spin–orbit": 0.0}}, "adiabatic_ionisation_energy": {"eV": {"ωB97M-V": 8.79, "PBE0-D3(BJ)": 8.58, "r²SCAN-D4": 8.13, "B2GP-PLYP-D3(BJ)": 7.09, "CCSD(T)": 8.27}, "agreement": "They agree on its sign, and span 1.70 eV (19% of ωB97M-V's).", "of_which_eV": {"zero-point": 0.02, "spin–orbit": 0.0}}, "the_ion's_relaxation_from_the_neutral's_structure_in_ωB97M-V_eV": -0.27, "the_orbital_that_is_emptied_in_ωB97M-V": {"percent_on": {"V 3d": 75, "Cl 3p": 19}, "rms_radius_Å": 1.3, "without_that_electron_it_is_a": "singlet"}}, "attachment": {"vertical_electron_affinity": {"eV": {"ωB97M-V": 2.59, "PBE0-D3(BJ)": 2.35, "r²SCAN-D4": 1.99, "B2GP-PLYP-D3(BJ)": 2.78, "CCSD(T)": 2.24}, "agreement": "They agree on its sign, and span 0.79 eV (31% of ωB97M-V's).", "of_which_eV": {"spin–orbit": 0.0}}, "adiabatic_electron_affinity": {"eV": {"ωB97M-V": 3.19, "PBE0-D3(BJ)": 2.9, "r²SCAN-D4": 2.54, "B2GP-PLYP-D3(BJ)": 3.35, "CCSD(T)": 2.77}, "agreement": "They agree on its sign, and span 0.81 eV (25% of ωB97M-V's).", "of_which_eV": {"zero-point": 0.05, "spin–orbit": 0.0}}, "anion's_vertical_detachment_energy": {"eV": {"ωB97M-V": 3.63, "PBE0-D3(BJ)": 3.33, "r²SCAN-D4": 2.89, "B2GP-PLYP-D3(BJ)": 4.06, "CCSD(T)": 3.49}, "agreement": "They agree on its sign, and span 1.17 eV (32% of ωB97M-V's).", "of_which_eV": {"spin–orbit": 0.0}}, "the_ion's_relaxation_from_the_neutral's_structure_in_ωB97M-V_eV": -0.55, "the_extra_electron's_orbital_in_the_relaxed_anion_in_ωB97M-V": {"percent_on": {"V 3d": 64, "Cl 3p": 17, "N 2p": 14}, "rms_radius_Å": 1.5, "without_that_electron_it_is_a": "doublet"}}, "breaking": {"a_threshold_is": "The least energy that an electron has to bring, for two parts at rest in their lowest forms. An ion can appear later than that, since no barrier or rate of breaking is calculated, and attachment happens only at the molecule's resonances, which aren't calculated either. A negative threshold means that the step gives out energy. To break a bond into neutrals or an ion pair, an electron usually has to excite the molecule first, which can take several eV more than the energy given. Only the breaks that are listed were calculated, and another, such as one within a ligand or the loss of H2 or HX, may need less.", "breaks": [{"parts": [{"species": "VCl2(NHMe)", "name": "dichloro(methylamido)vanadium", "spins": {"VCl2(NHMe)": "triplet", "VCl2(NHMe)⁺": "doublet", "VCl2(NHMe)⁻": "quartet"}, "in_ωB97M-V_eV": {"adiabatic ionisation energy": 8.33, "adiabatic electron affinity": 2.02}}, {"species": "Cl", "name": "chlorine atom", "spins": {"Cl": "doublet", "Cl⁺": "triplet", "Cl⁻": "singlet"}, "in_ωB97M-V_eV": {"adiabatic ionisation energy": 12.99, "adiabatic electron affinity": 3.59}}], "thresholds": [{"bond dissociation energy at 0 K": "VCl3(NHMe) → VCl2(NHMe) + Cl", "eV": {"ωB97M-V": 3.26, "PBE0-D3(BJ)": 3.41, "r²SCAN-D4": 3.81, "B2GP-PLYP-D3(BJ)": 3.0, "CCSD(T)": 3.61}, "agreement": "They agree on its sign, and span 0.81 eV (25% of ωB97M-V's).", "of_which_eV": {"zero-point": -0.06, "spin–orbit": -0.04}}, {"dissociative ionisation": "e⁻ + VCl3(NHMe) → VCl2(NHMe)⁺ + Cl + 2 e⁻", "eV": {"ωB97M-V": 11.59, "PBE0-D3(BJ)": 11.57, "r²SCAN-D4": 11.58, "B2GP-PLYP-D3(BJ)": 10.88, "CCSD(T)": 11.73}, "agreement": "They agree on its sign, and span 0.85 eV (7% of ωB97M-V's).", "of_which_eV": {"zero-point": -0.05, "spin–orbit": -0.04}, "dissociation_energy_of_VCl3(NHMe)⁺_into_these_in_ωB97M-V_eV": 2.8}, {"dissociative ionisation": "e⁻ + VCl3(NHMe) → VCl2(NHMe) + Cl⁺ + 2 e⁻", "eV": {"ωB97M-V": 16.25, "PBE0-D3(BJ)": 16.38, "r²SCAN-D4": 16.83, "B2GP-PLYP-D3(BJ)": 15.88, "CCSD(T)": 16.51}, "agreement": "They agree on its sign, and span 0.95 eV (6% of ωB97M-V's).", "of_which_eV": {"zero-point": -0.06, "spin–orbit": -0.01}, "dissociation_energy_of_VCl3(NHMe)⁺_into_these_in_ωB97M-V_eV": 7.46}, {"dissociative attachment": "e⁻ + VCl3(NHMe) → VCl2(NHMe)⁻ + Cl", "eV": {"ωB97M-V": 1.25, "PBE0-D3(BJ)": 1.55, "r²SCAN-D4": 2.16, "B2GP-PLYP-D3(BJ)": 1.17, "CCSD(T)": 1.8}, "agreement": "They agree on its sign, and span 0.99 eV (79% of ωB97M-V's).", "of_which_eV": {"zero-point": -0.1, "spin–orbit": -0.04}, "dissociation_energy_of_VCl3(NHMe)⁻_into_these_in_ωB97M-V_eV": 4.43}, {"dissociative attachment": "e⁻ + VCl3(NHMe) → VCl2(NHMe) + Cl⁻", "eV": {"ωB97M-V": -0.32, "PBE0-D3(BJ)": -0.11, "r²SCAN-D4": 0.23, "B2GP-PLYP-D3(BJ)": -0.51, "CCSD(T)": 0.08}, "agreement": "They disagree on its sign, and span 0.74 eV (231% of ωB97M-V's).", "of_which_eV": {"zero-point": -0.06, "spin–orbit": 0.0}, "dissociation_energy_of_VCl3(NHMe)⁻_into_these_in_ωB97M-V_eV": 2.87}, {"ion pair": "e⁻ + VCl3(NHMe) → VCl2(NHMe)⁺ + Cl⁻ + e⁻", "eV": {"ωB97M-V": 8.01, "PBE0-D3(BJ)": 8.05, "r²SCAN-D4": 8.01, "B2GP-PLYP-D3(BJ)": 7.37, "CCSD(T)": 8.21}, "agreement": "They agree on its sign, and span 0.84 eV (10% of ωB97M-V's).", "of_which_eV": {"zero-point": -0.05, "spin–orbit": 0.0}}]}, {"parts": [{"species": "VCl3", "name": "vanadium trichloride", "spins": {"VCl3": "triplet"}, "notes": ["Its ions weren't calculated here."]}, {"species": "NHMe", "name": "methylaminyl radical", "spins": {"NHMe": "doublet", "NHMe⁺": "singlet", "NHMe⁻": "singlet"}, "in_ωB97M-V_eV": {"adiabatic ionisation energy, to NHMe⁺ (rearranged)": 5.94, "adiabatic electron affinity": 0.39}, "notes": ["NHMe⁺ has 1 stretched or broken C–H bond (2.00 Å) and 1 new N–H contact at a bonding distance (1.02 Å).", "In the search's def2-SVP, the lowest form with the neutral's bonds is a triplet 3.9 eV higher, which may not be a minimum."]}], "thresholds": [{"bond dissociation energy at 0 K": "VCl3(NHMe) → VCl3 + NHMe", "eV": {"ωB97M-V": 2.66, "PBE0-D3(BJ)": 2.77, "r²SCAN-D4": 3.06, "B2GP-PLYP-D3(BJ)": 2.49, "CCSD(T)": 3.17}, "agreement": "They agree on its sign, and span 0.68 eV (26% of ωB97M-V's).", "of_which_eV": {"zero-point": -0.15, "spin–orbit": 0.0}}, {"dissociative ionisation": "e⁻ + VCl3(NHMe) → VCl3 + NHMe⁺ (rearranged) + 2 e⁻", "eV": {"ωB97M-V": 8.61, "PBE0-D3(BJ)": 8.87, "r²SCAN-D4": 9.25, "B2GP-PLYP-D3(BJ)": 8.45, "CCSD(T)": 9.12}, "agreement": "They agree on its sign, and span 0.80 eV (9% of ωB97M-V's).", "of_which_eV": {"zero-point": 0.0, "spin–orbit": 0.0}, "dissociation_energy_of_VCl3(NHMe)⁺_into_these_in_ωB97M-V_eV": -0.19}, {"dissociative attachment": "e⁻ + VCl3(NHMe) → VCl3 + NHMe⁻", "eV": {"ωB97M-V": 2.28, "PBE0-D3(BJ)": 2.5, "r²SCAN-D4": 2.8, "B2GP-PLYP-D3(BJ)": 2.13, "CCSD(T)": 2.73}, "agreement": "They agree on its sign, and span 0.67 eV (29% of ωB97M-V's).", "of_which_eV": {"zero-point": -0.2, "spin–orbit": 0.0}, "dissociation_energy_of_VCl3(NHMe)⁻_into_these_in_ωB97M-V_eV": 5.47}]}], "notes": ["Some or all of the channels that give an ion of VCl3 are missing here, and they may need much less than those given.", "In ωB97M-V the form found of VCl3(NHMe)⁺ lies 0.19 eV above VCl3 and NHMe⁺ (rearranged), so it's at best metastable, and a loose complex of those would be lower."]}, "structures": [{"species": "VCl3(NHMe)", "spin": "doublet", "⟨S²⟩_in_ωB97M-V": 0.78, "in_ωB97X-D3(BJ)": {"parts": [{"part": "V", "count": 1, "Hirshfeld_charge_e": 0.37, "Hirshfeld_spin": 1.01}, {"part": "Cl", "count": 3, "distances_Å": {"V–Cl": 2.156}, "Hirshfeld_charge_e": -0.15, "Hirshfeld_spin": 0.01}, {"part": "NHMe", "count": 1, "distances_Å": {"V–N": 1.77}, "Hirshfeld_charge_e": 0.08, "Hirshfeld_spin": -0.07}], "angles_degrees": {"Cl–V–Cl": [112, 115], "Cl–V–N": [105, 106]}, "zero_point_energy_eV": 1.593, "atoms_Å": "V 0.000 0.000 0.000; Cl -1.511 0.364 1.495; Cl 0.023 -2.002 -0.803; Cl -0.012 1.494 -1.544; C 1.995 -0.622 1.940; N 1.553 0.198 0.826; H 2.163 -0.005 2.828; H 2.918 -1.151 1.686; H 1.231 -1.363 2.179; H 2.206 0.917 0.535"}}, {"species": "VCl3(NHMe)⁺", "spin": "singlet", "spins_relaxed": ["singlet", "triplet"], "starts_relaxed": {"by the learned potential": 40, "by DFT": 5}, "in_ωB97X-D3(BJ)": {"parts": [{"part": "V", "count": 1, "Hirshfeld_charge_e": 0.49}, {"part": "Cl", "count": 2, "distances_Å": {"V–Cl": 2.078}, "Hirshfeld_charge_e": 0.05}, {"part": "Cl", "count": 1, "distances_Å": {"V–Cl": 2.054}, "Hirshfeld_charge_e": 0.1}, {"part": "NHMe", "count": 1, "distances_Å": {"V–N": 1.733}, "Hirshfeld_charge_e": 0.31}], "angles_degrees": {"Cl–V–Cl": [109, 113], "Cl–V–N": [107, 109]}, "zero_point_energy_eV": 1.612, "atoms_Å": "V 0.000 0.000 0.000; Cl -1.468 0.203 1.456; Cl -0.104 -1.920 -0.787; Cl -0.115 1.454 -1.447; C 1.950 -0.753 1.897; N 1.529 0.130 0.805; H 2.139 -0.146 2.786; H 2.860 -1.276 1.595; H 1.169 -1.480 2.115; H 2.201 0.847 0.530"}}, {"species": "VCl3(NHMe)⁻", "spin": "triplet", "⟨S²⟩_in_ωB97M-V": 2.01, "spins_relaxed": ["singlet", "triplet"], "electronic_energies_of_other_low_spins_over_this_one_eV": {"singlet": {"ωB97M-V": 0.52, "PBE0-D3(BJ)": 0.52, "r²SCAN-D4": 0.61, "B2GP-PLYP-D3(BJ)": 0.57, "note": "This is a mixture of spins (⟨S²⟩ is 0.99 in ωB97M-V), so the pure singlet's gap may differ much. It's probably about twice as large."}}, "starts_relaxed": {"by the learned potential": 24, "by DFT": 3}, "in_ωB97X-D3(BJ)": {"parts": [{"part": "V", "count": 1, "Hirshfeld_charge_e": 0.25, "Hirshfeld_spin": 1.83}, {"part": "Cl", "count": 1, "distances_Å": {"V–Cl": 2.29}, "Hirshfeld_charge_e": -0.37, "Hirshfeld_spin": 0.07}, {"part": "Cl", "count": 2, "distances_Å": {"V–Cl": 2.276}, "Hirshfeld_charge_e": -0.35, "Hirshfeld_spin": 0.04}, {"part": "NHMe", "count": 1, "distances_Å": {"V–N": 1.854}, "Hirshfeld_charge_e": -0.19, "Hirshfeld_spin": 0.02}], "angles_degrees": {"Cl–V–Cl": [110, 112], "Cl–V–N": [101, 111, 112]}, "zero_point_energy_eV": 1.545, "atoms_Å": "V 0.000 0.000 0.000; Cl 0.033 1.682 1.554; Cl -0.068 -2.020 1.046; Cl -1.749 0.290 -1.427; C 2.210 -0.547 -1.873; N 1.639 0.266 -0.824; H 3.165 -1.007 -1.578; H 1.524 -1.365 -2.114; H 2.377 0.017 -2.803; H 2.218 1.042 -0.536"}}], "notes_on_the_results": {"doubts": ["ωB97M-V is 0.67 eV from CCSD(T) for the vertical ionisation energy (and over 0.35 eV for the adiabatic electron affinity, the adiabatic ionisation energy and 5 thresholds), so the main value is unsure.", "CCSD(T) is unsure, since its triples move it by 1.10 eV for the vertical ionisation energy (and over 0.6 eV for the vertical electron affinity, the adiabatic electron affinity, the adiabatic ionisation energy and 7 thresholds).", "The double hybrid lies 1.14 eV outside the other functionals' range for the vertical ionisation energy (and over 0.6 eV for the adiabatic ionisation energy and 2 thresholds). Either side may be wrong, as where one determinant describes a species badly.", "In the reference determinant of B2GP-PLYP-D3(BJ), VCl3(NHMe) is a mixture of spins (⟨S²⟩ is 1.30, against 0.75 for a pure doublet), which makes B2GP-PLYP-D3(BJ) less sure.", "In the reference determinant of CCSD(T), VCl2(NHMe)⁺ is a mixture of spins (⟨S²⟩ is 1.14, against 0.75 for a pure doublet), which makes CCSD(T) less sure.", "In the reference determinant of CCSD(T), VCl3(NHMe) at the anion's structure is a mixture of spins (⟨S²⟩ is 1.38, against 0.75 for a pure doublet), which makes CCSD(T) and B2GP-PLYP-D3(BJ) less sure.", "In B2GP-PLYP-D3(BJ), VCl3(NHMe) at the anion's structure slid away from the electronic state that it started in."]}, "run_times": ["ωB97X-D3(BJ) relaxations of a neutral species, with its vibrations, and its single points in four functionals and with spin–orbit coupling, and its ions at that structure, its Hartree–Fock orbitals and its dipole in small fields, in PySCF (10 atoms): 2,299 s on 8 vCPUs (AMD EPYC).", "CCSD(T) in a quadruple-zeta basis, in PySCF, 6 runs (10 atoms): 623 to 4,125 s each on 32 vCPUs (AMD EPYC, Intel Xeon).", "search over the ions' shapes, conformers and spins, with the learned potential OrbMol-v2, 3 runs (6 to 10 atoms): 36 to 42 s each on 4 vCPUs (AMD EPYC).", "ωB97X-D3(BJ) relaxations of a cation, with its vibrations, and its single points in four functionals and with spin–orbit coupling, in PySCF (10 atoms): 993 s on 8 vCPUs (Intel Xeon).", "ωB97X-D3(BJ) relaxations of an anion, with its vibrations, and its single points in four functionals and with spin–orbit coupling, in PySCF (10 atoms): 1,699 s on 8 vCPUs (AMD EPYC).", "search over shapes, conformers and spins, with the learned potential OrbMol-v2 (9 atoms): 24 s on 4 vCPUs (AMD EPYC).", "ωB97X-D3(BJ) relaxations of a neutral species, with its vibrations, and its single points in four functionals and with spin–orbit coupling, and its ions at that structure, its Hartree–Fock orbitals and its dipole in small fields, in PySCF, 3 runs (1 to 9 atoms): 20 to 2,396 s each on 4 vCPUs (AMD EPYC).", "CCSD(T) in a quadruple-zeta basis, in PySCF, 7 runs (4 to 9 atoms): 514 to 3,712 s each on 16 vCPUs (AMD EPYC, Intel Xeon).", "ωB97X-D3(BJ) relaxations of a cation, with its vibrations, and its single points in four functionals and with spin–orbit coupling, in PySCF, 3 runs (1 to 9 atoms): 14 to 1,144 s each on 4 vCPUs (AMD EPYC).", "ωB97X-D3(BJ) relaxations of an anion, with its vibrations, and its single points in four functionals and with spin–orbit coupling, in PySCF, 3 runs (1 to 9 atoms): 13 to 1,697 s each on 4 vCPUs (AMD EPYC).", "CCSD(T) in a quadruple-zeta basis, in PySCF, 6 runs (1 to 6 atoms): 6 to 38 s each on 4 vCPUs (AMD EPYC).", "ωB97X-D3(BJ) relaxations of a neutral species, with its vibrations, and its single points in four functionals and with spin–orbit coupling, in PySCF (4 atoms): 409 s on 4 vCPUs (Intel Xeon)."]}